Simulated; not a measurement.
{"series": "Films of CaNi2Si (space group P6_3/mmc) with diffuse faces", "what_changes": "the face and the current's direction", "about": "These values are gathered from the members' own records, and the series may have further members that aren't given here. A pair of members is compared in the methods that have both. The methods disagree on it if two put it in opposite orders, each by more than any stated margin, and it's otherwise too close to tell if one is within that margin. Signs are counted likewise. A percentage is null where the mean size is within the margin. Agreement between methods doesn't show that they're right.", "quantities": [{"quantity": "the resistivity at 10 nm and 295 K, in µΩ cm", "methods_and_checks": ["Plane-wave PAW DFT, on perfect crystals, each at its functional's own 0 K lattice. Each film or square line is a flawless single crystal at 295 K, with the bulk's bands, and with walls that are assumed to scatter every electron diffusely. Grain boundaries, liners, surface states and confinement are left out, so the narrowest widths only show that model's limit. It's solved in the relaxation-time approximation, in which each state takes the transport time of the nearest patch of the Fermi surface in the bulk's full Boltzmann solution for scattering by phonons. A mean is over 192 evenly spread orientations, as for long grains in series. This model passed its lab check on elemental metals' films. With diffuse faces the main method differed from 16 measured rises in resistivity of thin single-crystal films, of 6 elemental metals and nearly all from one laboratory, by 39% on average (12 too low), where our limit for passing is 50%, and gave about half of the one magnet's. It differed from 12 less certain values by a factor of 1.5 on average. An earlier study of this model missed a stricter limit on more films. Lines are unchecked. No compound has a firm check. The indices count a conventional cell whose a, b and c are 3.96, 3.96 and 9.83 Å."], "members": [{"member": "(0001), with the current along [11-20]", "r²SCAN": 10.2, "PBEsol": 9.92, "RPBE": 11.0}, {"member": "(0001), with the current at right angles to [11-20]", "r²SCAN": 10.2, "PBEsol": 9.92, "RPBE": 11.0}, {"member": "(10-10), with the current along [-12-10]", "r²SCAN": 12.5, "PBEsol": 12.2, "RPBE": 13.4}, {"member": "(10-10), with the current at right angles to [-12-10]", "r²SCAN": 67.0, "PBEsol": 58.9, "RPBE": 67.9}, {"member": "(11-20), with the current along [1-100]", "r²SCAN": 12.0, "PBEsol": 11.5, "RPBE": 12.7}, {"member": "(11-20), with the current at right angles to [1-100]", "r²SCAN": 68.3, "PBEsol": 59.9, "RPBE": 69.1}, {"member": "(10-11), with the current along [-12-10]", "r²SCAN": 12.3, "PBEsol": 12.1, "RPBE": 13.3}, {"member": "(10-11), with the current at right angles to [-12-10]", "r²SCAN": 59.5, "PBEsol": 52.3, "RPBE": 60.4}], "agreement": {"margin": 0.3, "all methods": {"on_each_member's_sign": {"agree": 8, "disagree": 0}, "on_each_pair's_order": {"agree": 25, "disagree": 0, "too_close_to_tell": 3}}, "PBEsol against r²SCAN": {"on_each_member's_sign": {"agree": 8, "disagree": 0}, "on_each_pair's_order": {"agree": 25, "disagree": 0, "too_close_to_tell": 3}, "mean_difference": -3.16, "mean_absolute_difference_as_percent_of_the_mean_size": 10.0, "mean_absolute_difference_in_changes_between_members_as_percent_of_their_mean_size": 14.1}, "RPBE against r²SCAN": {"on_each_member's_sign": {"agree": 8, "disagree": 0}, "on_each_pair's_order": {"agree": 25, "disagree": 0, "too_close_to_tell": 3}, "mean_difference": 0.85, "mean_absolute_difference_as_percent_of_the_mean_size": 2.7, "mean_absolute_difference_in_changes_between_members_as_percent_of_their_mean_size": 0.4}}}]}